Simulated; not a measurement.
{"formula": "ScNb2Mn9", "space_group": "C2/m", "property": "orbital make-up of the electronic states", "method": {"name": "r²SCAN, with Löwdin's projections of the states", "program": "our DFT code", "known_error": "In our tests on 61 crystals, our DFT code and VASP agreed within 0.05 eV on a centre and 1 point on a share nine times in ten, but another choice of orbitals often changes a share by 10 to 60% of itself, and typically moves a centre by 0.1 eV, or by 0.3 for an early metal's d and 0.7 for a metal's p."}, "notes": ["Our DFT code projects the states on free atoms' orbitals, made orthogonal by Löwdin's method, and our own script averages over energy, so counts and shares are approximate.", "A shell's centre is the mean energy of the middle 80% of its filled states, over all its element's atoms, and its marks are the means around their 10% and 90% points. Its count includes its share of the bonds, so a formally empty shell has one too.", "Energies are from the Fermi level, and states are counted down to −12 eV, or −17 for Sc 3d and Nb 4d. A shell may have gaps between its marks, so its centre is a mean and needn't be a level. Weight in a distant band can pull a mark far out, and the centre too.", "Densities of states are of both spins, and are converged to about 5%, except beside narrow peaks and in dips. Those at the Fermi level are averaged over about 0.1 eV, so beside a steep edge they take in its tail.", "The rest of the states lies in shells that aren't named, such as most elements' outer s, or in no orbital, as between the atoms. Most metals' empty p shells aren't projected on, so their neighbours' counts and shares take in part of that weight.", "The d shell of Sc is wide enough to take in part of the neighbours' states, so its weight in the filled states and at the Fermi level can be too high.", "The remaining notes are on the crystal's structure and ground state.", "r²SCAN can give a metal moments that are too large, or that the real one lacks, and can choose the wrong order.", "r²SCAN's large moments on Mn made several metals' volumes over 5% too large in our tests."], "structure": {"cell": {"a": 8.708, "b": 5.111, "c": 8.675, "beta": 110.2}, "sites": [["Sc", "2a", 0, 0, 0], ["Nb", "4i", 0.1295, 0, 0.4255], ["Mn", "2d", 0, 0.5, 0.5], ["Mn", "4i", 0.3367, 0, 0.0111], ["Mn", "4i", 0.407, 0, 0.733], ["Mn", "8j", 0.1729, 0.2476, 0.7446]], "relaxed_in": "r²SCAN", "starting_structure": "a calculated one from the Alexandria database"}, "values": {"filled_shells": {"Sc 3d": {"electrons_per_atom": 1.9, "centre_eV": -1.67, "lower_mark_eV": -4.3, "upper_mark_eV": -0.3}, "Nb 4d": {"electrons_per_atom": 4.5, "centre_eV": -1.95, "lower_mark_eV": -4.2, "upper_mark_eV": -0.5}, "Mn 3d": {"electrons_per_atom": 5.7, "centre_eV": -2.96, "lower_mark_eV": -4.3, "upper_mark_eV": -0.9}}, "states_at_the_fermi_level_per_eV_per_atom": 0.63, "mean_states_per_eV_per_atom_in_ranges_from_the_fermi_level": {"−1.5 to 0 eV": 0.94, "−0.3 to 0 eV": 0.68, "0 to 0.3 eV": 0.66, "0 to 1.5 eV": 1.17}, "shares_at_the_fermi_level_percent": {"Mn 3d": 55, "Nb 4d": 21, "Sc 3d": 8, "the rest": 16}, "states_at_the_fermi_level_per_eV_per_atom_of_its_element": {"Sc 3d": 0.64, "Nb 4d": 0.79, "Mn 3d": 0.46}}, "ground_state": {"method": "r²SCAN", "program": "our DFT code", "energy_above_hull_meV_per_atom": 69, "magnetic_order": "antiferromagnetic"}, "notes_on_the_results": {"notes": ["Within 1.5 eV of the Fermi level the density of states, per eV and atom and averaged over about 0.1 eV, is highest (1.52) at +0.65 eV. Within 1.5 eV of the Fermi level it is lowest (0.62) at −0.15 eV.", "The remaining notes are on the crystal's structure and ground state.", "The crystal's relaxation began in space group R-3m with 12 atoms in the primitive cell, and didn't keep that symmetry."]}, "run_times": {"this_property": ["Our DFT code, r²SCAN single point with density of states (24 atoms, 196 k-points, 1,568-point k-mesh for the density of states, spin-polarised): 5.6 min on 16 vCPUs (AMD EPYC)."]}}